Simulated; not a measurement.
{"formula": "Nd3NiAlS7", "space_group": "P6_3", "property": "effective masses", "method": {"name": "r²SCAN without spin–orbit coupling or phonons, as the bare bands' conductivity masses, averaged over each edge's carriers at 300 K", "program": "Our DFT code and BoltzTraP2 26.3.1", "known_error": "We have no test on magnets or on bands as narrow as its electrons', whose masses depend strongly on the functional, and whose real carriers often hop as small polarons."}, "notes": ["A carrier's mass is the harmonic mean over directions.", "The distance to the next band is the least at one k-point, among the states within 0.1 eV of the edge.", "Real 4f levels, which are left out, can lie within the gap, and then take the place of a band edge.", "The moments are held in their order, which a real crystal may have lost at 300 K. Another order, even of nearly the same energy, can halve or double a heavy mass.", "Coordinates of k are in the reciprocal axes of the conventional cell.", "The remaining notes are on the crystal's structure and ground state.", "Nd is calculated as trivalent, with its 4f electrons held in the core, so their moment and levels are left out. Its PAW file is pslibrary's, regenerated with an added f projector that was set by agreement with VASP.", "r²SCAN can choose the wrong magnetic order, or give one to a crystal that really has none."], "caution": "Some of these results are doubtful; see the notes after them.", "values": {"electron_mass_mₑ": 5.3, "electron_masses_by_direction_mₑ": {"in the ab plane": 6.5, "along c": 3.8}, "electron_density_of_states_mass_mₑ": 5.7, "effective_density_of_conduction_states_at_300_K_per_cm3": 3.4e+20, "conduction_bottom_at": "L", "distance_to_the_next_conduction_band_of_its_spin_eV": 0.0, "hole_mass_mₑ": 2.8, "hole_masses_by_direction_mₑ": {"in the ab plane": 2.4, "along c": 4.4}, "hole_density_of_states_mass_mₑ": 7.2, "effective_density_of_valence_states_at_300_K_per_cm3": 4.8e+20, "valence_top_at": "near k = (0.2, 0, 0.33)", "distance_to_the_next_valence_band_of_its_spin_eV": 0.0}, "structure": {"cell": {"a": 9.877, "c": 6.203}, "sites": [["Nd", "6c", 0.1538, 0.3759, 0], ["Ni", "2a", 0, 0, 0.3219], ["Al", "2b", "1/3", "2/3", 0.4237], ["S", "2b", "1/3", "2/3", 0.7821], ["S", "6c", 0.0952, 0.2264, 0.5834], ["S", "6c", 0.0943, 0.5709, 0.2787]], "relaxed_in": "r²SCAN", "starting_structure": "a calculated one from the Materials Project"}, "ground_state": {"method": "r²SCAN", "program": "our DFT code", "energy_above_hull_meV_per_atom": 0, "magnetic_order_without_4f_moments": "antiferromagnetic"}, "notes_on_the_results": {"notes": ["The gap of these bands, 1.65 eV, is well under HSE06's, 2.92, but HSE06 can overstate the gaps of such compounds, so either may be the nearer.", "The remaining notes are on the crystal's structure and ground state.", "Without a U, the gap in r²SCAN of a compound with moments on an open d shell can be several times too narrow."]}, "run_times": {"this_property": ["Our DFT code, r²SCAN single point with band energies, 6 runs (24 atoms, 96 k-points, spin-polarised): from 39 s (bands at 1 k-point) to 3.3 min (bands at 320 k-points) on 16 vCPUs (AMD EPYC), summing to 13 min.", "BoltzTraP2, band interpolation and Boltzmann transport (24 atoms, 14 bands, 506 irreducible k-points): 8 s on 4 vCPUs (Intel Xeon).", "Together these used 3.5 vCPU-hours."]}}